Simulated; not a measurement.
{"series": "Competing phases: rutile TiO₂ with 2 M for Ti and 1 W for Ti in 8 formula units, in the lowest arrangement found, stress-free", "what_changes": "M", "about": "These values are gathered from the members' own records, and the series may have further members that aren't given here. A pair of members is compared in the methods that have both. The methods disagree on it if two put it in opposite orders, each by more than any stated margin, and it's otherwise too close to tell if one is within that margin. Signs are counted likewise. A percentage is null where the mean size is within the margin. Agreement between methods doesn't show that they're right.", "quantities": [{"quantity": "the anatase phase's energy over the rutile one's, in meV per formula unit", "methods_and_checks": ["DFT in VASP at 0 K, in small ordered cells, from structures that the learned potential PET-MAD proposed. Each functional has its own relaxations, but for HSE06, which is on the r²SCAN+rVV10 structures. Of the checks against measurements that bear on such cells, r²SCAN+rVV10 passed none and missed 1, as the members' records say. A doped cell is one arrangement in one shape of cell, either of which can decide the sign of a change. Every method here puts undoped anatase, brookite and α-PbO₂-type TiO₂ below rutile, though all three are measured to lie above it."], "members": [{"member": "Ga", "note": "As the cell repeats, its added W and Ga atoms form endless rows of sites under 4.7 Å apart.", "r²SCAN+rVV10": 39.2, "PBEsol": -18.2, "LDA": 14.1, "HSE06": -52.1}, {"member": "In", "note": "As the cell repeats, its added W and In atoms form endless rows of sites under 4.7 Å apart.", "r²SCAN+rVV10": 58.7, "PBEsol": -5.5, "LDA": 18.2, "HSE06": -23.8}, {"member": "La", "note": "As the cell repeats, its added La and W atoms form endless rows of sites under 4.7 Å apart. The rutile cell ends in another form in the LDA than in r²SCAN+rVV10 and PBEsol, so their values are for different structures, in which some distances differ by about 1.2 Å or more, even at one volume. The rutile cell is partly rebuilt, since in r²SCAN+rVV10 and PBEsol its framework has 4 bonds that the ideal phase lacks. The rutile cell is partly rebuilt, since in the LDA its framework has 7 bonds that the ideal phase lacks. The rutile cell is at the edge of what counts as that phase, since in the LDA its bonds or its shape have changed by more than the search itself allowed. The functionals end in different forms of the rutile cell, whose framework's bonds number 48 in r²SCAN+rVV10, 48 in PBEsol and 52 in the LDA. The anatase cell ends in another form in r²SCAN+rVV10 than in PBEsol and the LDA, so their values are for different structures, in which some distances differ by about 2.0 Å or more, even at one volume. From some starts the learned potential relaxed the anatase cell into another structure, which it put about 43 meV per formula unit lower, so that cell is probably only metastable. The anatase cell is partly rebuilt, since in r²SCAN+rVV10, PBEsol and the LDA its framework has 2 bonds that the ideal phase lacks.", "r²SCAN+rVV10": -116.9, "PBEsol": -120.2, "LDA": -98.6, "HSE06": -136.1}, {"member": "Sc", "note": "As the cell repeats, its added Sc and W atoms form an endless network of sites under 4.7 Å apart.", "r²SCAN+rVV10": 10.0, "PBEsol": -47.2, "LDA": -19.9, "HSE06": -78.2}, {"member": "Y", "note": "As the cell repeats, its added W and Y atoms form endless rows of sites under 4.7 Å apart. The anatase cell is partly rebuilt, since its framework has 2 bonds that the ideal phase lacks.", "r²SCAN+rVV10": -82.3, "PBEsol": -104.0, "LDA": -101.5, "HSE06": -124.8}], "agreement": {"margin": 1.5, "all methods": {"on_each_member's_sign": {"agree": 2, "disagree": 3}, "on_each_pair's_order": {"agree": 9, "disagree": 1}}, "PBEsol against r²SCAN+rVV10": {"on_each_member's_sign": {"agree": 2, "disagree": 3}, "on_each_pair's_order": {"agree": 10, "disagree": 0}, "mean_difference": -40.8, "mean_absolute_difference_as_percent_of_the_mean_size": 66.4, "mean_absolute_difference_in_changes_between_members_as_percent_of_their_mean_size": 33.3}, "LDA against r²SCAN+rVV10": {"on_each_member's_sign": {"agree": 4, "disagree": 1}, "on_each_pair's_order": {"agree": 9, "disagree": 1}, "mean_difference": -19.3, "mean_absolute_difference_as_percent_of_the_mean_size": 43.3, "mean_absolute_difference_in_changes_between_members_as_percent_of_their_mean_size": 27.1}, "HSE06 against r²SCAN+rVV10": {"on_each_member's_sign": {"agree": 2, "disagree": 3}, "on_each_pair's_order": {"agree": 10, "disagree": 0}, "mean_difference": -64.7, "mean_absolute_difference_as_percent_of_the_mean_size": 105.4, "mean_absolute_difference_in_changes_between_members_as_percent_of_their_mean_size": 40.2}}}, {"quantity": "the α-PbO₂-type phase's energy over the rutile one's, in meV per formula unit", "methods_and_checks": ["DFT in VASP at 0 K, in small ordered cells, from structures that the learned potential PET-MAD proposed. Each functional has its own relaxations, but for HSE06, which is on the r²SCAN+rVV10 structures. Of the checks against measurements that bear on such cells, r²SCAN+rVV10 passed none and missed 1, as the members' records say. A doped cell is one arrangement in one shape of cell, either of which can decide the sign of a change. Every method here puts undoped anatase, brookite and α-PbO₂-type TiO₂ below rutile, though all three are measured to lie above it."], "members": [{"member": "Ga", "note": "As the cell repeats, its added W and Ga atoms form endless rows of sites under 4.7 Å apart.", "r²SCAN+rVV10": -35.2, "PBEsol": -30.3, "LDA": -37.5, "HSE06": -17.6}, {"member": "In", "note": "As the cell repeats, its added W and In atoms form endless rows of sites under 4.7 Å apart.", "r²SCAN+rVV10": -85.0, "PBEsol": -73.7, "LDA": -87.6, "HSE06": -59.1}, {"member": "La", "note": "As the cell repeats, its added La and W atoms form endless rows of sites under 4.7 Å apart. The rutile cell ends in another form in the LDA than in r²SCAN+rVV10 and PBEsol, so their values are for different structures, in which some distances differ by about 1.2 Å or more, even at one volume. The rutile cell is partly rebuilt, since in r²SCAN+rVV10 and PBEsol its framework has 4 bonds that the ideal phase lacks. The rutile cell is partly rebuilt, since in the LDA its framework has 7 bonds that the ideal phase lacks. The rutile cell is at the edge of what counts as that phase, since in the LDA its bonds or its shape have changed by more than the search itself allowed. The functionals end in different forms of the rutile cell, whose framework's bonds number 48 in r²SCAN+rVV10, 48 in PBEsol and 52 in the LDA. The α-PbO₂-type cell is partly rebuilt, since its framework has 4 bonds that the ideal phase lacks.", "r²SCAN+rVV10": -256.3, "PBEsol": -210.6, "LDA": -251.2, "HSE06": -163.4}, {"member": "Sc", "note": "As the cell repeats, its added Sc and W atoms form an endless network of sites under 4.7 Å apart.", "r²SCAN+rVV10": -65.1, "PBEsol": -52.0, "LDA": -58.8, "HSE06": -51.5}, {"member": "Y", "note": "As the cell repeats, its added W and Y atoms form endless rows of sites under 4.7 Å apart. The α-PbO₂-type cell is partly rebuilt, since its framework has 4 bonds that the ideal phase lacks.", "r²SCAN+rVV10": -233.0, "PBEsol": -202.3, "LDA": -250.8, "HSE06": -173.1}], "agreement": {"margin": 1.5, "all methods": {"on_each_member's_sign": {"agree": 5, "disagree": 0}, "on_each_pair's_order": {"agree": 9, "disagree": 1}}, "PBEsol against r²SCAN+rVV10": {"on_each_member's_sign": {"agree": 5, "disagree": 0}, "on_each_pair's_order": {"agree": 10, "disagree": 0}, "mean_difference": 21.1, "mean_absolute_difference_as_percent_of_the_mean_size": 15.7, "mean_absolute_difference_in_changes_between_members_as_percent_of_their_mean_size": 16.6}, "LDA against r²SCAN+rVV10": {"on_each_member's_sign": {"agree": 5, "disagree": 0}, "on_each_pair's_order": {"agree": 9, "disagree": 0, "too_close_to_tell": 1}, "mean_difference": -2.26, "mean_absolute_difference_as_percent_of_the_mean_size": 5.1, "mean_absolute_difference_in_changes_between_members_as_percent_of_their_mean_size": 9.2}, "HSE06 against r²SCAN+rVV10": {"on_each_member's_sign": {"agree": 5, "disagree": 0}, "on_each_pair's_order": {"agree": 9, "disagree": 1}, "mean_difference": 42.0, "mean_absolute_difference_as_percent_of_the_mean_size": 31.1, "mean_absolute_difference_in_changes_between_members_as_percent_of_their_mean_size": 32.9}}}]}